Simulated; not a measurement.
{"formula": "Ba2NdIrO6", "space_group": "Fm-3m", "property": "magnetic ground state among collinear orders", "method": {"name": "r²SCAN", "program": "our DFT code", "known_error": "On oxides and halides that come out as metals without a U in our tests, it told rightly whether a magnet has a net moment or is an antiferromagnet in 25 of 44, and gave moments to 32 of 38 that have no magnetic order. Its competing phases and elements may have used one too. Put on one zero, their energies agreed within 0.13 meV per atom in nine of ten, but about one magnetic run in fifty ended in another state."}, "notes": ["The moments are spins alone, and a site's is that within a sphere whose radius is about 0.4 of its atom's shortest bond. That holds only a third to three quarters of a 4d or 5d ion's spin.", "The values with spin–orbit coupling rest on a further run, with no atom moved and the spins started along c. All the others leave it out. That run, and the one without it on the same k-points, are VASP's in r²SCAN, since our DFT code can't add it with our PAW files that hold 4f electrons in the core. VASP's hold them there too.", "Nd is calculated as trivalent, with its 4f electrons held in the core, so their moment and levels are left out. Its PAW file is pslibrary's, regenerated with an added f projector that was set by agreement with VASP.", "Without a U, r²SCAN can turn an insulating oxide or halide with moments into a metal.", "The ground state's values with spin–orbit coupling are our DFT code's without it, plus the changes that VASP finds in r²SCAN, since our DFT code can't add it with our PAW files that hold 4f electrons in the core.", "The magnetic orders were compared without spin–orbit coupling, which is strong on Ir, and can change which is lowest.", "r²SCAN can give a metal moments that are too large, or that the real one lacks, and can choose the wrong order."], "caution": "Some of these results are doubtful; see the notes after them.", "structure": {"cell": {"a": 8.52}, "sites": [["Ba", "8c", 0.25, 0.25, 0.25], ["Nd", "4a", 0, 0, 0], ["Ir", "4b", 0.5, 0.5, 0.5], ["O", "24e", 0.2701, 0, 0]], "relaxed_in": "r²SCAN", "starting_structure": "a calculated one from the Materials Project"}, "values": {"magnetic_order_without_4f_moments": "ferromagnetic", "kind_of_order_is_decided_in_this_method": true, "net_moment_without_4f_moments_μB_per_formula_unit": 2.0, "magnetisation_without_4f_moments_T": 0.15, "site_moments_without_4f_moments_μB": {"Ir": 0.87, "O": 0.12}, "spin_polarisation_at_fermi_level_percent_without_4f_moments": -100, "whole_band_gap_of_the_insulating_spin_eV": 3.42, "with_spin_orbit": {"sizes_of_spin_moments_without_4f_moments_μB": {"Ir": 0.77}, "net_spin_moment_without_4f_moments_μB_per_formula_unit": 1.78}, "without_it_on_the_same_k_points": {"sizes_of_spin_moments_without_4f_moments_μB": {"Ir": 0.87}, "net_spin_moment_without_4f_moments_μB_per_formula_unit": 2.0}, "list_of_orders": [{"order": "parallel spins", "energy_meV_per_magnetic_atom": 0}, {"order": "spins opposed in 1/4 of the Ir–Ir pairs at 6.02 Å", "energy_meV_per_magnetic_atom": 23}, {"order": "spins opposed in half of the Ir–Ir pairs at 6.02 Å", "energy_meV_per_magnetic_atom": 54}, {"order": "spins opposed in 2/3 of the Ir–Ir pairs at 6.02 Å", "energy_meV_per_magnetic_atom": 105}]}, "ground_state": {"method": "r²SCAN", "program": "our DFT code", "energy_above_hull_meV_per_atom": 0}, "notes_on_the_results": {"notes": ["By their coarse meshes of k-points, the list's energies can be several meV off.", "The polarisation is averaged over about 0.1 eV, and is negative since it favours the minority spin.", "This is the lowest state found from nine collinear starts. The list's distances and energies, per Ir, are from rougher runs with fewer k-points, on the structure relaxed from parallel spins. With the two compared states relaxed and with the full k-points, the best other state of short period lies 53 meV per Ir higher. An order that turns over less often, as with two layers up and two down, lies closer to parallel spins, at +23 meV per Ir with the full k-points, but isn't counted as the best other state. The list leaves out the state without moments, which lies at +312.", "The Ir ions lie on a symmetry axis and, by a rough count from the net moment, may have their d level partly filled. Uniform strains that split it led to no clearly lower state, but no run started from a Jahn–Teller distortion that alternates from ion to ion. So r²SCAN could have missed a gap that needs such a distortion, or an order of the orbitals or charges.", "It is a half-metal, with its gap in the majority spin.", "By the formula's charges, its Ir has four 5d electrons, and in an octahedron spin–orbit coupling usually leaves such an ion with no moment (J = 0). So the real crystal may well have no moments on Ir, and no order of them. In our tests K₂OsBr₆ and Ba₂YIrO₆ kept their moments even with the coupling, though both are really non-magnetic (Warzanowski et al., doi:10.1103/PhysRevB.108.125120, 2023; and Hammerath et al., arXiv:1707.06027, 2017)."]}}